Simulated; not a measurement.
{"formula": "CsSrPuBr6", "space_group": "P-31c", "property": "relaxed structure and formation energy", "method": {"name": "r²SCAN+rVV10", "program": "dft", "known_error": "On compounds of Pa to Cm in our tests, with or without rVV10, it missed over 50 measured formation enthalpies by 0.07 to 0.08 eV per atom and 147 volumes by 2.2% on average."}, "notes": ["A learned potential took the relaxation's first steps, and DFT finished it. No distortion of lower symmetry was looked for, except any that an order of spins or orbitals brings, so the crystal may be unstable against one.", "The values with spin–orbit coupling rest on a further run, with no atom moved and the spins started along c. All the others leave it out. With Pa to Cm we haven't tested the coupling's effect on the formation energy against measurement, and it can differ much between functionals and between programs.", "The hull is built from a list of measured and predicted phases of these elements, in the same method. Most of those were relaxed by a learned potential and then loosely by DFT, which in a few left the potential's cell as it was.", "In our tests the cohesive energies of Th to Cm missed by up to 1 eV per atom.", "The density takes Pu's mass number as 244.", "Our list of phases has no other structure of this formula, so none was compared.", "A partly filled 5f shell has several states in r²SCAN, and a calculation can end in one that is up to 0.1 eV per atom above the lowest, with another gap and another ranking of the magnetic orders.", "The moments on plutonium are the spins alone, without the orbital moment, which opposes the spin and is usually as large or larger. The real moments on plutonium, and their order, may be quite different, or they may vanish. With five 5f electrons plutonium's real moment is about 1 μB at most, and with six it is zero, so a larger spin here doesn't mean a larger real moment.", "Plutonium has no stable isotope, so this crystal is radioactive.", "With spin–orbit coupling a gap in r²SCAN+rVV10 is usually too narrow, so it needn't be nearer the real one than the gap without.", "r²SCAN+rVV10 can choose the wrong magnetic order, or give one to a crystal that really has none."], "caution": "Some of these results are doubtful; see the notes after them.", "values": {"formation_energy_eV_per_atom": -2.095, "energy_above_hull_meV_per_atom": 65, "cohesive_energy_eV_per_atom": 3.8, "band_gap_eV": 1.1, "gap_is_direct": true, "least_direct_gap_eV": 1.1, "density_g_per_cm3": 4.12, "volume_Å3_per_atom": 42.28, "magnetic_order": "ferromagnetic", "kind_of_order_is_decided_in_this_method": false, "net_moment_μB_per_formula_unit": 5.0, "formation_energy_with_spin_orbit_eV_per_atom": -2.08, "band_gap_with_spin_orbit_eV": 0.94, "dimensions_of_bonding": 3, "is_polar": false, "nearest_neighbours_Å": {"Pu–Br": 2.88, "Sr–Br": 3.03, "Cs–Br": 3.56}, "neighbours": {"Cs": "6 Br at 3.56 Å [CsBr₆ octahedron, angles 86 to 94°]", "Sr": "6 Br at 3.03 Å [SrBr₆ octahedron, angles 78 to 100°]", "Pu": "6 Br at 2.88 Å [PuBr₆ octahedron, angles 83 to 100°]", "Br": "1 Pu at 2.88 Å, 1 Sr at 3.03 Å and 1 Cs at 3.56 Å"}, "lowest_mixture_of_other_formulas": [{"formula": "CsPu2Br7", "space_group": "Pnma", "share_of_atoms": 0.556, "formation_energy_eV_per_atom": -1.999, "structure_is_by_analogy": true}, {"formula": "CsSr2Br5", "space_group": "P2_1/c", "share_of_atoms": 0.444, "formation_energy_eV_per_atom": -2.363, "structure_is_by_analogy": true}], "energy_above_that_mixture_meV_per_atom": 65}, "structure": {"cell": {"a": 7.795, "c": 14.462}, "sites": [["Cs", "2b", 0, 0, 0], ["Sr", "2c", "1/3", "2/3", 0.25], ["Pu", "2d", "2/3", "1/3", 0.25], ["Br", "12i", 0.0149, 0.3913, 0.6331]], "relaxed_in": "r²SCAN+rVV10", "before_relaxation": {"source": "a calculated one from the Alexandria database", "space_group": "P-31c", "cell": {"a": 7.871, "c": 15.508}, "sites": [["Cs", "2b", 0, 0, 0], ["Sr", "2c", "1/3", "2/3", 0.25], ["Pu", "2d", "2/3", "1/3", 0.25], ["Br", "12i", 0.0169, 0.3845, 0.6427]]}}, "notes_on_the_results": {"notes": ["Through its 6 Br, Sr shares edges with 3 Pu. Through its 6 Br, Pu shares edges with 3 Sr. That count leaves out Cs.", "The formation energy is relative to bcc Cs, fcc Sr (ferromagnetic in r²SCAN+rVV10, unlike the real metal; the moments lower that metal by about 8 meV per Sr atom), distorted δ-Pu (not its usual form, antiferromagnetic in r²SCAN+rVV10, unlike the real metal) and solid Br₂.", "The magnetic order is undecided, since the lowest states are too close to rank with confidence.", "A distortion to a lower symmetry strains the crystal by up to 0.6% and shifts atoms by up to 0.04 Å, which is averaged out in the structure that is given.", "The band gap is direct, at M. Both edges of the gap belong to the majority spin. The valence bands are as high at Γ, to within 0.01 eV. r²SCAN puts the filled 5f levels of plutonium too high and the empty ones too low, so the real gap may be much wider than r²SCAN's, as it was by 1.5 to 2 eV in our tests of three dioxides."]}, "run_times": {"relaxation_and_ground_state": ["The learned potential PET-OMat, first guess at the structure, which DFT may not use (18 atoms): 7 s on 4 vCPUs (AMD EPYC).", "r²SCAN+rVV10 single point (18 atoms, 18 k-points, spin-polarised): 4.2 min on 4 vCPUs (Intel Xeon).", "r²SCAN+rVV10 single point, 16 runs (spin-polarised): from 50 s (36 atoms, 16 k-points, light settings) to 9.4 min (18 atoms, 60 k-points) on 16 vCPUs, summing to 38 min.", "r²SCAN+rVV10 relaxation, 6 runs (spin-polarised): from 2.1 min (18 atoms, 75 k-points, 2 steps) to 15 min (18 atoms, 18 k-points, 14 steps) on 16 vCPUs, summing to 42 min.", "r²SCAN+rVV10 single point with band energies, 3 runs (18 atoms, spin-polarised): from 49 s (12 k-points, bands at 13 k-points) to 5.9 min (60 k-points, bands at 62 k-points) on 16 vCPUs, summing to 10 min.", "r²SCAN+rVV10+SOC single point with band energies, 2 runs (18 atoms, 12 k-points): 10 min (bands at 13 k-points) and 45 min (with a search for the band edges over many further k-points) on 16 vCPUs (Intel Xeon).", "Together these used 39 vCPU-hours."]}}